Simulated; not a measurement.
{"title": "A matched pair for the selective deposition of In₂O₃: InMe₃, with SiMe₃(NMe₂) as the inhibitor, on Mo(110) and on Al₂O₃", "precursor": "InMe₃ [trimethylindium]", "inhibitor": "SiMe₃(NMe₂) [(dimethylamino)trimethylsilane]", "co-reactant": "H₂O [water]", "series": ["Selective deposition: each precursor, after SiMe₃(NMe₂) [(dimethylamino)trimethylsilane], on two surfaces. The first is bare Mo(110), and the second is amorphous Al₂O₃ with 7.2 OH per nm²"], "method": "Plane-wave PAW DFT, on periodic slabs. Learned potentials quenched any glass and proposed the poses and paths, and r²SCAN+rVV10 refined the lowest, so it gives the structures, bond lengths and charges. The other functionals' energies are single points on those structures, with hybrids only where the slab has a gap. A lower pose or path may exist, and only a few sorts of first reaction were searched. On a layer those were up to three sorts at what is left of the surface, and one attack on the inhibitor.", "known_errors": "Such calculations failed our test of whether they predict a measured selectivity. A kinetic rule, which we fixed beforehand, turned their energies into a call of growth on one surface, on the other, or with no selectivity. It was right for 22 of 50 published cases (44%), where always saying “no selectivity” is right for 25. Of the 25 selective cases it got 6 and had 3 backwards, and it called 9 of the other 25 selective. Where all the functionals agreed it was right for 19 of 38. On 24 further cases it got 11, as does that same guess. This tests the slabs, the energies and that rule together, and says nothing of any one energy's accuracy. The simpler comparisons of rates that are given here weren't tested themselves, and neither they nor the methods' agreement should be read as a forecast of whether or where a film grows. Each surface is one small, ideal patch, which is taken to stay as it is. A rate is that of the most reactive site that was found, however scarce, so a face with few such sites can seem as reactive as one with many. Steps, grain boundaries, dirt, later reactions, the precursor's decomposition in the gas and the growth of nuclei are left out, so a ratio of first steps' rates isn't a film's selectivity. This method's transition states missed our check against measurements: r²SCAN+rVV10 put 18 of 19, mostly of small molecules on silicon and metals, lower against the gas than experiments do, and was off by 0.38 eV on average (76% of their mean size, or 3.7 decades in a rate at 250 °C), and rev-vdW-DF2 by 0.30 eV (59%). A second check judged r²SCAN+rVV10's mean errors by pass marks that we fixed beforehand. Its measurements are mostly of small molecules, and its desorptions mostly of weakly bound ones, near 200 K. The 55 free-energy barriers to desorption from metals were 22% off, mostly too high, which passes, but is no better than guessing one value for all (rev-vdW-DF2 was 30% off, mostly too low, and misses). Without Au and Ag r²SCAN+rVV10's error is 32%, which would miss. The 31 on bare oxides and graphite were 18% off, which passes (rev-vdW-DF2 was 29% off, and misses). The 20 prefactors of desorption were 1.5 decades off, mostly too high, which only just passes, but is no better than guessing one value for all. The 16 free-energy barriers to a first reaction on metals were 26% off, mostly too low, which misses (rev-vdW-DF2 was 26% off, mostly too low, and misses). The 14 free-energy barriers to a layer's decomposition on metals were 51% off, mostly too high, which misses, and is no better than guessing one value for all (rev-vdW-DF2 was 50% off, and misses). The worst was four times too high, in a perfect layer that left its fragments no free site, and 3 more layers gave no value. The 10 chances that a precursor reacts at a collision were 4.2 decades off, too high in 8, which misses, and is no better than guessing one value for all (rev-vdW-DF2 was 4.0 decades off, too high in 8, and misses). About half of those references are our estimates from the dose that saturates a face, whereas the calculation is for its best site. The 12 chances that H₂ or CH₄ reacts at a collision with a metal were 1.6 decades off, too high in 12, which passes (rev-vdW-DF2 was 1.0 decades off, too high in 10, and passes). The 43 full layers' densities were 27% off, which misses. On metals the outcome was right for 42 of 43 molecules that react on heating, and 18 of 27 that leave whole, which misses. Another 5 of its slowest cases hadn't ended. No rate was checked for a precursor of Mo, Ru or Hf, on a native oxide, or for any precursor on a layer. The Al₂O₃ slab isn't in its lowest form. The values here count from the slab as it was prepared, unless they say otherwise.", "definitions": "Energies are electronic ones, in eV, with no zero-point term. A binding energy, a top and a reaction energy count from the surface and the molecule apart, and are negative where they lie lower. A reaction's top is its highest saddle, or what stands in for one, and its products may lie higher still. Its barrier is that top above the whole molecule's bound state, as it's given. No barrier was searched between that state and the gas or a path's start, so the desorption barrier is taken as the binding's size. A reaction's values are those of the site where its path was followed, and its product may lie lower at another. A table of the fastest reaction's rates takes each method's own fastest at each temperature. But on a layer each reaction's way in from the gas was followed too, and gives the top where it's the harder step. A layer's loss counts from the intact layer, with any co-reactant apart. It's that of one of the better-held molecules, so a weaker one may go sooner, and the last ones later. A method that has no value for it is given r²SCAN+rVV10's in the fates. Those and the uptakes are a freshly dosed layer's, before any co-reactant. A star marks what is bound to the surface, and ·H a molecule or ligand that has taken up a hydrogen.", "rates": {"about": "Rates are by transition-state theory, from each named method's energies on r²SCAN+rVV10's structures, with a value for each temperature. The spread is the range of the methods' logarithms. rev-vdW-DF2 and optB88-vdW are close kin, so their agreement shows little. Gases are ideal, with their translation, rigid rotation, symmetry number and spin. Calculated vibrations are r²SCAN+rVV10's harmonic ones, of the whole molecule and of the surface's light atoms that it engages. A small imaginary one counts as real, and any under 50 cm⁻¹ is raised to that. Estimated vibrations come from a rule of ours, which turns a gas's rigid motions into soft vibrations and is fitted to calculated ones, so their prefactors are only typical ones. On 919 calculated states, most of them outside that fit, it misses the free energy's thermal part by 12% on average (about 13-fold in a rate at 280 °C), and by far more with bulky ligands, so it's shifted to match a like calculated state where there is one. For a bulky precursor that is bonded or reacting on an insulator's layer, that shift instead comes from fits of ours to how tightly its structure is held, made on about 4,000 calculated states. With each face left out in turn, they miss those states' thermal part by 5% on average (about threefold in a rate at 250 °C). They're less sure in the most crowded states, and at a top that is no saddle. On a conductor's layer the same fits are used, and are less sure, since they were made on insulators. They're corrected there by half of their mean miss on the clean face, for that precursor or else for others. Every site is taken to cover 0.2 nm², to match the calculated one, to ignore its neighbours and to trap each molecule that strikes it while it's empty. Desorption follows from that by detailed balance. “At once” marks a constant over kT/h, about 10¹³ s⁻¹, where this theory fails and no spread is given. A reaction's rate is how fast an unreacted site is converted for good, if that were its only reaction. A product can fall back until its by-product leaves, or until a further step uses it up, which is assumed to take a second. Only the time that a site spends unreacted is counted, so a rate can exceed that step's. A reaction with no barrier, whose product lies below the bound molecule, is taken straight from the gas, with no wait as that molecule, so its rate is an upper limit. A layer's group that leaves as a molecule counts as lost only once it's in the gas. An H atom that splits off an arriving molecule on a metal is assumed not to return. The rate includes the wait for a molecule, so it can't exceed the collisions, and methods that all reach that limit may still differ on the barrier. Tunnelling, other conformers and a weakly bound molecule's free gliding are left out, so the spread isn't the whole error. These are single steps on an ideal face, and not rates of growth.", "celsius": [150, 250, 350], "pressures_Pa": {"precursor": 10, "inhibitor": 100, "co-reactant": 100}}, "surfaces": {"Mo(110)": {"is": "bare Mo(110)", "work_function_eV": {"r²SCAN+rVV10": 4.74}}, "Al₂O₃": {"is": "amorphous Al₂O₃ with 7.2 OH per nm²", "note": "This is one patch of 1.1 nm² of one glass, whose sites differ from each other and from other patches'.", "slab's_band_edges_from_the_vacuum_eV": {"r²SCAN+rVV10": {"highest_filled": -6.72, "lowest_empty": -2.14}, "HSE06-D3(BJ)": {"highest_filled": -7.6, "lowest_empty": -1.92}}}}, "precursor_on_the_clean_surfaces": {"Al₂O₃": {"doubts": ["Some of these results are doubtful; see the notes after them."], "whole_molecule": {"held_by": "1 bond between its In and the face's O", "shortest_distances_Å": {"its In to the face's O": 2.29}, "bader_charge_of_the_bound_molecule_e": -0.04, "binding_energy_eV": {"r²SCAN+rVV10": -1.33, "rev-vdW-DF2": -1.04, "optB88-vdW": -1.24, "HSE06-D3(BJ)": -1.37, "ωB97M-V": -1.36, "spread": "0.33 eV (25%)"}, "vibrations": "calculated", "desorption": {"log10_prefactor_per_second_at_250_C": 18.0, "log10_rate_constant_per_second": {"r²SCAN+rVV10": [3.6, 6.4, 8.3], "rev-vdW-DF2": [7.2, 9.3, 10.7], "optB88-vdW": [4.8, 7.3, 9.0], "HSE06-D3(BJ)": [3.2, 6.1, 8.0], "ωB97M-V": [3.4, 6.2, 8.1], "spread": [4.0, 3.2, 2.7]}}}, "fastest_reaction_by_r²SCAN+rVV10_at_250_C": {"equation": "O–H* + InMe₃ → O–InMe₂* + CH₄", "sort": "exchange of its Me with the face's O–H", "lengths_at_its_top_Å": {"O–H, parting": 1.21, "In–C, parting": 2.35, "H–C, forming": 1.44, "In–O, forming": 3.16}, "reaction_energy_with_the_by_product_in_the_gas_eV": {"r²SCAN+rVV10": -2.37, "rev-vdW-DF2": -2.1, "optB88-vdW": -2.31, "HSE06-D3(BJ)": -2.3, "ωB97M-V": -2.31, "spread": "0.27 eV (11%)"}, "desorption_barrier_of_the_by_product_eV": {"r²SCAN+rVV10": 0.24, "rev-vdW-DF2": 0.21, "optB88-vdW": 0.28, "HSE06-D3(BJ)": 0.26, "ωB97M-V": 0.25, "spread": "0.07 eV (29%)"}, "vibrations": "calculated and estimated", "log10_prefactor_per_second_at_250_C": 13.0}, "other_reactions": [{"equation": "InMe₃ → InC₂H₆* + CH₃*", "doubts": ["Some of these results are doubtful; see the notes after them."], "r²SCAN+rVV10": {"reaction_energy_eV": -1.51}, "notes_on_the_results": {"doubts": ["At 250 °C its product mostly falls back.", "Its reaction energy is that of a lower form of the product, to which no way was calculated."]}}, {"equation": "InMe₃ → InMe₂* + Me*", "doubts": ["Some of these results are doubtful; see the notes after them."], "r²SCAN+rVV10": {"reaction_energy_eV": -1.51}, "notes_on_the_results": {"doubts": ["At 250 °C its product mostly falls back.", "Its reaction energy is that of a lower form of the product, to which no way was calculated."]}}], "notes_on_the_results": {"doubts": ["One of the face's protons moved to, or well towards, another atom under the bound molecule. The binding includes that, and no barrier to it was searched for."]}}}, "inhibitor_on_the_clean_surfaces": {"Mo(110)": {"cell": "1.12 nm², 64 atoms before the gas, 3×3 k-points and 510 eV", "whole_molecule": {"held_by": "1 bond between its N and the face's Mo", "shortest_distances_Å": {"its N to the face's Mo": 2.45}, "its_most_stretched_bond": "Si–N, by 5%", "bader_charge_of_the_bound_molecule_e": -0.12, "binding_energy_eV": {"r²SCAN+rVV10": -1.33, "rev-vdW-DF2": -1.1, "optB88-vdW": -1.15, "spread": "0.23 eV (17%)"}, "vibrations": "calculated", "desorption": {"log10_prefactor_per_second_at_250_C": 18.6, "log10_rate_constant_per_second": {"r²SCAN+rVV10": [3.2, 6.1, 8.1], "rev-vdW-DF2": [5.9, 8.4, 10.0], "optB88-vdW": [5.3, 7.9, 9.6], "spread": [2.7, 2.3, 1.9]}}}, "fastest_reaction_by_r²SCAN+rVV10_at_250_C": {"equation": "SiMe₃(NMe₂) → C₅H₁₄NSi* + H*, by C–H scission", "doubts": ["Some of these results are doubtful; see the notes after them."], "sort": "scission of one of its C–H bonds", "lengths_at_its_top_Å": {"C–H, parting": 1.43}, "bader_charge_of_the_gas's_atoms_at_its_end_e": -1.11, "reaction_energy_eV": {"r²SCAN+rVV10": -2.35, "rev-vdW-DF2": -2.03, "optB88-vdW": -1.97, "spread": "0.38 eV (16%)"}, "vibrations": "calculated", "log10_prefactor_per_second_at_250_C": 12.0, "notes_on_the_results": {"doubts": ["Its reaction energy is that of a lower form of the product, to which no way was calculated."]}}, "other_reactions": [{"equation": "SiMe₃(NMe₂) → SiC₄H₁₂N* + CH₃*", "doubts": ["Some of these results are doubtful; see the notes after them."], "r²SCAN+rVV10": {"reaction_energy_eV": -2.36}, "notes_on_the_results": {"doubts": ["Its reaction energy is that of a lower form of the product, to which no way was calculated."]}}, {"equation": "SiMe₃(NMe₂) → SiMe₃* + NMe₂*", "doubts": ["Some of these results are doubtful; see the notes after them."], "r²SCAN+rVV10": {"reaction_energy_eV": -2.42}, "notes_on_the_results": {"doubts": ["No path was found.", "On its path the molecule comes near its periodic image, so the values include that contact."]}}]}, "Al₂O₃": {"whole_molecule": {"held_by": "1 bond between its N and the face's Al", "shortest_distances_Å": {"its N to the face's Al": 2.11}, "its_most_stretched_bond": "Si–N, by 6%", "bader_charge_of_the_bound_molecule_e": 0.01, "binding_energy_eV": {"r²SCAN+rVV10": -1.18, "rev-vdW-DF2": -1.04, "optB88-vdW": -1.27, "HSE06-D3(BJ)": -1.15, "ωB97M-V": -1.3, "spread": "0.26 eV (22%)"}, "vibrations": "calculated", "desorption": {"log10_prefactor_per_second_at_250_C": 20.1, "log10_rate_constant_per_second": {"r²SCAN+rVV10": [7.9, 10.2, 11.8], "rev-vdW-DF2": [9.6, 11.6, 12.9], "optB88-vdW": [6.8, 9.4, 11.1], "HSE06-D3(BJ)": [8.2, 10.5, 12.0], "ωB97M-V": [6.4, 9.1, 10.8], "spread": [3.2, 2.5, 2.1]}}}, "fastest_reaction_by_r²SCAN+rVV10_at_250_C": {"equation": "O–H* + SiMe₃(NMe₂) → O–SiMe₃* + HNMe₂", "doubts": ["Some of these results are doubtful; see the notes after them."], "sort": "exchange of its NMe₂ with the face's O–H", "lengths_at_its_top_Å": {"O–H, parting": 1.99, "H–N, forming": 1.04, "Si–O, forming": 2.71}, "reaction_energy_with_the_by_product_in_the_gas_eV": {"r²SCAN+rVV10": -1.04, "rev-vdW-DF2": -0.95, "optB88-vdW": -1.1, "HSE06-D3(BJ)": -1.12, "ωB97M-V": -1.07, "spread": "0.17 eV (16%)"}, "desorption_barrier_of_the_by_product_eV": {"r²SCAN+rVV10": 0.86, "rev-vdW-DF2": 0.82, "optB88-vdW": 0.94, "HSE06-D3(BJ)": 0.86, "ωB97M-V": 0.81, "spread": "0.13 eV (15%)"}, "vibrations": "calculated", "log10_prefactor_per_second_at_250_C": 13.1, "notes_on_the_results": {"doubts": ["Its saddle is very loose, or another motion's."]}}, "other_reactions": [{"equation": "SiMe₃(NMe₂) → SiMe₃* + NMe₂*", "r²SCAN+rVV10": {"reaction_energy_eV": 0.02}, "notes_on_the_results": {"doubts": ["At 250 °C its product mostly falls back."]}}]}}, "inhibitor_layers": {"Mo(110)": {"form": "a layer of SiC₅H₁₄N from SiMe₃(NMe₂), held by C–Mo and N–Mo bonds (SiMe₃(NMe₂) → SiC₅H₁₄N* + ½ H₂)", "molecules_in_the_cell": 3, "molecules_per_nm2": 2.0, "height_Å": 5.5, "bonds_to_the_face": {"C–Mo": {"for_each_molecule": 2.3, "mean_Å": 2.36}, "N–Mo": {"for_each_molecule": 1.0, "mean_Å": 2.44}}, "share_of_the_face_hidden_from_above": 0.82, "widest_opening_from_above_Å": 1.9, "widest_opening_with_one_missing_Å": 7.2, "energy_of_adding_the_first_eV": {"r²SCAN+rVV10": -1.64, "rev-vdW-DF2": -1.46, "optB88-vdW": -1.42, "spread": "0.22 eV (13%)"}, "loss_by_heat": {"equation": "C₅H₁₄NSi* → CH₂* + C₄H₁₂NSi*", "doubts": ["Only the scission of one of each molecule's Si–C bonds was searched. Its other bonds may part far sooner.", "Some of these results are doubtful; see the notes after them."], "reaction_energy_eV": {"r²SCAN+rVV10": -0.34, "rev-vdW-DF2": -0.27, "optB88-vdW": -0.13, "spread": "0.21 eV (62%)"}, "vibrations": "calculated and estimated", "log10_rate_of_crossing_its_top_per_molecule_per_second": {"r²SCAN+rVV10": [9.5, 10.1, 10.5], "rev-vdW-DF2": [9.8, 10.3, 10.7], "optB88-vdW": [8.6, 9.4, 9.9], "spread": [1.2, 0.9, 0.8]}, "notes_on_the_results": {"doubts": ["By r²SCAN+rVV10 at 250 °C its product mostly falls back, so its rate of crossing is an upper limit on its decomposing by this path.", "In C₅H₁₄NSi* → CH₂* + C₄H₁₂NSi* nothing was followed to the gas. Its products lie where the path ended, which may be far above their lowest places. So the molecule may decompose nearly as fast as it crosses that top."]}}, "loss_by_H₂O": {"equation": "C₅H₁₄NSi* + H₂O → SiMe₃(NMe₂) + OH*", "doubts": ["Some of these results are doubtful; see the notes after them."], "reaction_energy_with_the_by_product_in_the_gas_eV": {"r²SCAN+rVV10": 0.45, "rev-vdW-DF2": 0.39, "optB88-vdW": 0.39, "spread": "0.06 eV (13%)"}, "the_same_with_the_product_settled_to_a_lower_form_which_the_rates_do_not_use_eV": {"r²SCAN+rVV10": -0.12, "rev-vdW-DF2": -0.11, "optB88-vdW": -0.07, "spread": "0.05 eV (42%)"}, "vibrations": "calculated", "log10_rate_per_molecule_per_second": {"r²SCAN+rVV10": [1.1, 1.3, 1.6], "rev-vdW-DF2": [0.4, 0.8, 1.1], "optB88-vdW": [1.3, 1.5, 1.7], "spread": [0.9, 0.7, 0.6]}, "notes_on_the_results": {"doubts": ["This is of H₂O's binding. The face has rearranged under the bound molecule, in that 1 of its Mo–H and 1 of its Mo–C bonds parted. The binding includes that, and no barrier to it was searched for.", "The layer is crowded, in that its weakest molecule gains 0.4 eV less than a lone one in r²SCAN+rVV10. Any one molecule's loss can relieve that, so a fast loss may only thin the layer."]}}}, "Al₂O₃": {"form": "a layer of SiC₃H₉ from SiMe₃(NMe₂), held by Si–O bonds, in place of some of the face's H (SiMe₃(NMe₂) + H* → SiC₃H₉* + C₂H₇N)", "molecules_in_the_cell": 3, "molecules_per_nm2": 2.7, "height_Å": 3.8, "bonds_to_the_face": {"Si–O": {"for_each_molecule": 1.0, "mean_Å": 1.63}}, "share_of_the_face_hidden_from_above": 0.8, "widest_opening_from_above_Å": 3.7, "widest_opening_with_one_missing_Å": 4.5, "face's_protons_left_in_the_cell": {"O–H": 5}, "energy_of_adding_the_first_eV": {"r²SCAN+rVV10": -1.11, "rev-vdW-DF2": -0.98, "optB88-vdW": -1.13, "HSE06-D3(BJ)": -1.21, "ωB97M-V": -1.12, "spread": "0.23 eV (21%)"}, "loss_by_heat": {"equation": "C₃H₉OSi* + H* → C₃H₁₀OSi", "note": "In r²SCAN+rVV10 its top is crossed far faster than this, and the rate is set by the escape of what leaves.", "reaction_energy_with_the_by_product_adsorbed_eV": {"r²SCAN+rVV10": 0.43, "rev-vdW-DF2": 0.39, "optB88-vdW": 0.38, "HSE06-D3(BJ)": 0.45, "ωB97M-V": 0.38, "spread": "0.07 eV (16%)"}, "reaction_energy_with_the_by_product_in_the_gas_eV": {"r²SCAN+rVV10": 1.61, "rev-vdW-DF2": 1.56, "optB88-vdW": 1.82, "HSE06-D3(BJ)": 1.65, "ωB97M-V": 1.65, "spread": "0.26 eV (16%)"}, "vibrations": "calculated", "log10_rate_per_molecule_per_second": {"r²SCAN+rVV10": [0.8, 4.3, 6.6], "rev-vdW-DF2": [1.3, 4.7, 7.0], "optB88-vdW": [-1.7, 2.3, 5.0], "HSE06-D3(BJ)": [0.3, 3.9, 6.3], "ωB97M-V": [0.2, 3.8, 6.3], "spread": [3.0, 2.4, 2.0]}}, "loss_by_H₂O": {"equation": "C₃H₉OSi* + H₂O → C₃H₁₀OSi + OH*", "doubts": ["Some of these results are doubtful; see the notes after them."], "reaction_energy_with_the_by_product_in_the_gas_eV": {"r²SCAN+rVV10": 0.65, "rev-vdW-DF2": 0.58, "optB88-vdW": 0.78, "HSE06-D3(BJ)": 0.81, "ωB97M-V": 0.76, "spread": "0.23 eV (35%)"}, "vibrations": "calculated", "log10_rate_per_molecule_per_second": {"r²SCAN+rVV10": [-3.2, -2.3, -1.7], "rev-vdW-DF2": [-4.2, -3.1, -2.4], "optB88-vdW": [-4.2, -3.1, -2.4], "HSE06-D3(BJ)": [-5.4, -4.1, -3.2], "ωB97M-V": [-4.8, -3.6, -2.7], "spread": [2.2, 1.8, 1.5]}, "notes_on_the_results": {"doubts": ["A stretch of its way has no located saddle, and a higher one may lie there."]}}}}, "precursor_on_a_full_layer": {"Mo(110)": {"note": "These take the layer as given, though r²SCAN+rVV10 doesn't show it to stay at 150 or 250 or 350 °C.", "cell": "1.54 nm², with 151 atoms in the slab and its layer, 2×2 k-points and a cutoff of 510 eV", "whole_molecule": {"held_by": "no bond or hydrogen bond, going by distances", "shortest_distances_Å": {"its In to an inhibitor's H": 2.68}, "height_of_its_In_above_the_undisturbed_layer's_highest_heavy_atom_Å": 0.6, "bader_charge_of_the_bound_molecule_e": -0.03, "binding_energy_eV": {"r²SCAN+rVV10": -0.51, "rev-vdW-DF2": -0.36, "optB88-vdW": -0.54, "spread": "0.18 eV (35%)"}, "vibrations": "estimated", "desorption": {"log10_prefactor_per_second_at_250_C": 16.3, "log10_rate_constant_per_second": {"r²SCAN+rVV10": [11.6, 12.5, 13.1], "rev-vdW-DF2": ["at once", "at once", "at once"], "optB88-vdW": [11.3, 12.2, 12.9]}}}, "fastest_reaction_by_r²SCAN+rVV10_at_250_C": {"doubts": ["Some of these results are doubtful; see the notes after them."], "sort": "scission of its In–Me bond", "reaction_energy_eV": {"r²SCAN+rVV10": -2.09, "rev-vdW-DF2": -1.8, "optB88-vdW": -1.8, "spread": "0.29 eV (14%)"}, "vibrations": "estimated", "log10_prefactor_per_second_at_250_C": 10.0, "notes_on_the_results": {"doubts": ["A constrained structure stands in for its transition state, so its rate is rough.", "Its top is a structure with the whole precursor held where its way in between the inhibitors was hardest in the learned potential. That top, and so the barrier, are those of getting in between the inhibitors, and not of the change in bonds.", "The search moved inhibitors by up to 1.6 Å across the face, and the energies include that. No barrier to those moves was calculated, so the layer may block more than this shows.", "Other bonds changed too, or an inhibitor was pushed up, and the energies include that."]}}}, "Al₂O₃": {"note": "These take the layer as given, though r²SCAN+rVV10 doesn't show it to stay at 150 or 250 or 350 °C.", "not_searched": ["The clean face's reaction InMe₃ → InMe₂* + Me* wasn't searched here.", "The clean face's reaction InMe₃ → InC₂H₆* + CH₃* wasn't searched here."], "whole_molecule": {"held_by": "no bond or hydrogen bond, going by distances", "shortest_distances_Å": {"its In to an inhibitor's H": 2.7}, "height_of_its_In_above_the_undisturbed_layer's_highest_heavy_atom_Å": 0.4, "bader_charge_of_the_bound_molecule_e": 0.01, "binding_energy_eV": {"r²SCAN+rVV10": -0.7, "rev-vdW-DF2": -0.6, "optB88-vdW": -0.83, "HSE06-D3(BJ)": -0.77, "ωB97M-V": -0.71, "spread": "0.23 eV (33%)"}, "vibrations": "estimated", "desorption": {"log10_prefactor_per_second_at_250_C": 16.3, "log10_rate_constant_per_second": {"r²SCAN+rVV10": [9.3, 10.7, 11.6], "rev-vdW-DF2": [10.5, 11.6, 12.4], "optB88-vdW": [7.7, 9.4, 10.5], "HSE06-D3(BJ)": [8.5, 10.0, 11.0], "ωB97M-V": [9.2, 10.6, 11.5], "spread": [2.8, 2.2, 1.9]}}}, "other_reactions": [{"equation": "O–[C₃H₉Si]* + InMe₃ → O–InMe₂* + [C₃H₉Si]Me, where the inhibitor's group is in square brackets", "r²SCAN+rVV10": {"reaction_energy_with_the_by_product_in_the_gas_eV": 0.36}}]}}, "precursor_on_a_layer_with_one_molecule_missing": {"Mo(110)": {"note": "These take the layer as given, though r²SCAN+rVV10 doesn't show it to stay at 150 or 250 or 350 °C.", "cell": "1.54 nm², with 130 atoms in the slab and its layer, 2×2 k-points and a cutoff of 510 eV", "not_searched": ["No further reaction was searched, since in the learned potential the precursor reacts freely with the face itself."], "whole_molecule": {"held_by": "no bond or hydrogen bond, going by distances", "shortest_distances_Å": {"its C to the face's Mo": 2.7}, "height_of_its_In_above_the_undisturbed_layer's_highest_heavy_atom_Å": -0.3, "bader_charge_of_the_bound_molecule_e": -0.06, "binding_energy_eV": {"r²SCAN+rVV10": -0.73, "rev-vdW-DF2": -0.58, "optB88-vdW": -0.71, "spread": "0.15 eV (21%)"}, "vibrations": "estimated", "desorption": {"log10_prefactor_per_second_at_250_C": 16.3, "log10_rate_constant_per_second": {"r²SCAN+rVV10": [9.0, 10.4, 11.3], "rev-vdW-DF2": [10.7, 11.8, 12.5], "optB88-vdW": [9.2, 10.6, 11.5], "spread": [1.7, 1.4, 1.2]}}}, "fastest_reaction_by_r²SCAN+rVV10_at_250_C": {"equation": "InMe₃ → InMe₂* + Me*, where the product has changes beyond this equation (1 more CH₃ parted from the In)", "doubts": ["Some of these results are doubtful; see the notes after them."], "sort": "scission of its In–Me bond", "reaction_energy_eV": {"r²SCAN+rVV10": -4.12, "rev-vdW-DF2": -3.73, "optB88-vdW": -3.63, "spread": "0.49 eV (12%)"}, "vibrations": "estimated", "notes_on_the_results": {"doubts": ["No barrier was found on the path to its product, so its rate is an upper limit.", "That nothing hinders its way from the gas is the learned potential's finding alone.", "Other bonds changed too, or an inhibitor was pushed up, and the energies include that."]}}, "other_reactions": [{"equation": "InMe₃ → its products* (In–C parted)", "doubts": ["Some of these results are doubtful; see the notes after them."], "r²SCAN+rVV10": {"reaction_energy_eV": -4.12}, "notes_on_the_results": {"doubts": ["No barrier was found.", "That nothing hinders its way from the gas is the learned potential's finding alone."]}}]}, "Al₂O₃": {"note": "These take the layer as given, though r²SCAN+rVV10 doesn't show it to stay at 150 or 250 or 350 °C.", "not_searched": ["The clean face's reaction InMe₃ → InMe₂* + Me* wasn't searched here.", "The clean face's reaction InMe₃ → InC₂H₆* + CH₃* wasn't searched here."], "whole_molecule": {"held_by": "bonding of its In to the face's O", "shortest_distances_Å": {"its In to the face's O": 2.29}, "height_of_its_In_above_the_undisturbed_layer's_highest_heavy_atom_Å": -1.4, "bader_charge_of_the_bound_molecule_e": -0.04, "binding_energy_eV": {"r²SCAN+rVV10": -1.32, "rev-vdW-DF2": -1.08, "optB88-vdW": -1.36, "HSE06-D3(BJ)": -1.35, "spread": "0.28 eV (21%)"}, "vibrations": "estimated", "desorption": {"log10_prefactor_per_second_at_250_C": 18.2, "log10_rate_constant_per_second": {"r²SCAN+rVV10": [3.9, 6.7, 8.5], "rev-vdW-DF2": [6.8, 9.0, 10.4], "optB88-vdW": [3.4, 6.3, 8.2], "HSE06-D3(BJ)": [3.6, 6.4, 8.3], "spread": [3.4, 2.7, 2.2]}}}, "fastest_reaction_by_r²SCAN+rVV10_at_250_C": {"equation": "O–H* + InMe₃ → O–InMe₂* + CH₄", "sort": "exchange of its Me with the face's O–H", "lengths_at_its_top_Å": {"O–H, parting": 1.25, "In–C, parting": 2.33, "H–C, forming": 1.44, "In–O, forming": 3.32}, "reaction_energy_with_the_by_product_in_the_gas_eV": {"r²SCAN+rVV10": -2.11, "rev-vdW-DF2": -1.85, "optB88-vdW": -2.11, "HSE06-D3(BJ)": -2.08, "spread": "0.26 eV (12%)"}, "desorption_barrier_of_the_by_product_eV": {"r²SCAN+rVV10": 0.3, "rev-vdW-DF2": 0.29, "optB88-vdW": 0.39, "HSE06-D3(BJ)": 0.32, "spread": "0.10 eV (33%)"}, "vibrations": "calculated and estimated", "log10_prefactor_per_second_at_250_C": 11.5}, "other_reactions": [{"equation": "O–[C₃H₉Si]* + InMe₃ → O–InMe₂* + [C₃H₉Si]Me, where the inhibitor's group is in square brackets", "r²SCAN+rVV10": {"reaction_energy_with_the_by_product_in_the_gas_eV": 0.15}}]}}, "comparison": {"about": "These are calculated steps on ideal slabs, and no forecast of whether or where a film grows, even where the methods agree. A rule that we built on such steps called 22 of 50 published cases of selective deposition rightly (44%), where always saying “no selectivity” gets 25. What follows comes from the same states as the rates above. The precursor's uptake is how often an empty site gains it for at least a second. Where the bound molecule stays that long, every collision is assumed to count, less any that a calculated saddle before that state turns back. Otherwise it's the collisions times the chance of its likeliest reaction that leaves its central atom there. It has a range where a product can fall back or carry that atom off, or where the whole molecule, if it ignored its neighbours, would fill most sites but leaves within a second, as the further step that uses that state up takes a second or no time. Where r²SCAN+rVV10 has a by-product leave within that second, its calculated exit is the further step, and gives no range. By our own criterion the inhibitor stays where a lone molecule takes the layer's form within 100 s at 100 Pa, and then can't return to the gas within a second. A form that loses an H to a metal, or an acidic one to a bare metallic nitride's N or a metal's adsorbed O (whose hop to the metal is assumed), stays instead unless it's over 0.2 eV uphill in free energy, with that H adsorbed or gone as H₂ at 0.1 Pa, and always where we lack the H's energy. The layer is then taken to be complete, unless heat removes one of its molecules, or takes one over the top of a scission on a metal (other than a β hydrogen's), within a second, which may only thin it, and the precursor then has no rate. Nor has it where a form that wouldn't last crosses such a top, or loses one of two fragments other than H, sooner than it returns to the gas. Otherwise, where no form stays the surface is taken to be clean, though a few molecules may still break there, and where only another form does, whose layer wasn't calculated, the precursor has no rate. A layer is full by our own cut-off on what a further molecule gains, and a missing molecule's site is as it was before the inhibitor came. Further bonds, cross-links and reactions of a molecule's leftover ligands are left out, and only a few sorts of loss were searched. A form that has given off a by-product is assumed not to return, though on a hydroxylated oxide it might, by taking a neighbouring OH's proton.", "the_inhibitor's_fate": {"Mo(110)": {"note": "These leave out a possible way of decomposing, which wasn't searched.", "r²SCAN+rVV10": ["thins or decomposes", "thins or decomposes", "thins or decomposes"], "rev-vdW-DF2": ["thins or decomposes", "thins or decomposes", "thins or decomposes"], "optB88-vdW": ["thins or decomposes", "thins or decomposes", "thins or decomposes"]}, "Al₂O₃": {"r²SCAN+rVV10": ["thins or decomposes", "thins or decomposes", "thins or decomposes"], "rev-vdW-DF2": ["thins or decomposes", "thins or decomposes", "thins or decomposes"], "optB88-vdW": ["stays", "thins or decomposes", "thins or decomposes"], "HSE06-D3(BJ)": ["thins or decomposes", "thins or decomposes", "thins or decomposes"], "ωB97M-V": ["thins or decomposes", "thins or decomposes", "thins or decomposes"]}}, "log10_of_the_precursor's_uptake_on_Mo(110)_over_that_on_Al₂O₃": {"without the inhibitor": {"r²SCAN+rVV10": [0.0, 0.0, 0.0], "rev-vdW-DF2": [0.0, 0.0, 0.1], "optB88-vdW": [0.0, 0.0, 0.0], "spread": [0.0, 0.0, 0.1]}}, "at_250_C": {"the inhibitor": "By r²SCAN+rVV10, on Mo(110) the inhibitor thins or decomposes, and on Al₂O₃ it thins or decomposes. On Mo(110) heat breaks up a better-held molecule of the layer in very roughly 10^-10 s (C₅H₁₄NSi* → CH₂* + C₄H₁₂NSi*, -0.3 eV), though its fragments may rejoin. What that leaves can differ from the calculated gap. On Mo(110) H₂O removes a better-held molecule of the layer in about 10^-1 s (C₅H₁₄NSi* + H₂O → SiMe₃(NMe₂) + OH*, +0.4 eV), which may only thin it, as it's crowded. What that leaves can differ from the calculated gap. On Al₂O₃ heat removes a better-held molecule of the layer in about 10^-4 s (C₃H₉OSi* + H* → C₃H₁₀OSi, +1.6 eV). What that leaves can differ from the calculated gap. On Al₂O₃ H₂O removes a better-held molecule of the layer in very roughly 10^2 s (C₃H₉OSi* + H₂O → C₃H₁₀OSi + OH*, +0.6 eV). What that leaves can differ from the calculated gap.", "without the inhibitor": "By r²SCAN+rVV10, on Mo(110) the precursor is taken up by reacting (InMe₃ → InCH₃* + CH₃* + CH₃*, in which further bonds part too), at about 10^4 s⁻¹. On Mo(110) DFT didn't search for a barrier on the way to that path's start, so the rate may be too high. On Al₂O₃ the precursor is taken up by reacting (O–H* + InMe₃ → O–InMe₂* + CH₄), at about 10^4 s⁻¹. Its calculated uptake is within tenfold on the two by all 3 methods. It's over 1 s⁻¹ on both by all 3 methods."}}, "run_times": {"about": "Measured hours of all the calculations that this pair draws on, most of which other records share. A card is a GPU.", "programs": ["dft", "dft", "PET-MAD-S 1.6.0", "simple-dftd3 1.7"], "r²SCAN+rVV10": {"core_hours": 1576.1}, "rev-vdW-DF2": {"core_hours": 140.56}, "optB88-vdW": {"core_hours": 145.03}, "HSE06-D3(BJ)": {"core_hours": 40.14, "card_hours": 0.12}, "ωB97M-V": {"core_hours": 90.0, "card_hours": 0.17}, "searches, and other runs": {"core_hours": 689.3, "card_hours": 0.24}}}